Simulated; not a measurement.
{"step": "Ta(N(CH3)2)5(NH)* + H* → Ta(N(CH3)2)4(NH)* + HN(CH3)2*", "face": "ε-TaN(10-11)", "about": "Part of a network of reactions for the thermal atomic layer deposition of TaN on itself. The slab was cut from the crystal at rev-vdW-DF2's lattice (a = 5.210, c = 2.913 Å), and is 9.2 Å thick, with its lowest 58% of atoms held and N outermost. In rev-vdW-DF2 it had the lowest surface energy of 12 endings with the film's own formula, of 4 low-index faces that aren't polar, each in its smallest cell. In rev-vdW-DF2's tests of this slab with Cl, CO and an adatom, a finer k-mesh than the energies' moved an energy of adsorption by up to 0.02 eV (0.7%), a wider cell (where the site was the same) by 0.006 eV (0.3%), and more held layers by 0.03 eV (1.1%), where the percentages are of those energies' mean size. Vibrations are taken on a rigid slab, so by the reduced mass the stretch of a bond to one of its N, other than H's, can be a quarter or more too low. The film is taken to be this form of the crystal, though it may grow in another, or be amorphous.", "method": "Plane-wave PAW DFT in our DFT code. rev-vdW-DF2 made the structures and vibrations, from starts that learned potentials proposed, and r²SCAN+rVV10, optB88-vdW and RPBE are single points on those structures. optB88-vdW is close kin to rev-vdW-DF2, so their agreement shows little, and RPBE has no dispersion, so it binds large fragments too weakly. A star marks what is adsorbed. Each fragment is alone in its cell on a clean face, where a film that grows is crowded and rough. Energies are electronic, with no zero-point energy unless they say so. The slab is Ta84N84, with its lowest 98 atoms held, in a cell of 1.96 nm² by 30 Å, with a dipole correction. Its k-mesh is 2×2 shifted for structures and 2×2 shifted for energies, which are extrapolated from a Gaussian smearing of 0.2 eV. Each energy had a search for lower electronic states. rev-vdW-DF2's also tested for a magnet, and the other methods have spin only where it found one. Wavenumbers are with the slab held still, so by the reduced mass the stretch of a bond to one of its atoms is too low, by up to about half where that atom is much the lighter. Reactants and products are each at their lowest found, and apart, from runs that aren't among those timed here. Atoms count as bonded within 1.22 times the sum of their covalent radii plus 0.1 Å, and hollows of different stacking aren't told apart.", "search": "The learned potential PET-MAD began 18 scans and 40 guesses with the bonds half made, and refined the lowest, which it also tried at 24 other places. Another learned potential climbed from 32 copies of the lowest tops. DFT tried 2 of the lowest paths, and a lower one may exist. Moves between sites and conformers are taken to be faster than the step. One calculator jumped between all these structures, which is the likely cause of any warning on its trajectory's energy.", "known_errors": ["Against 15 barriers of small molecules on Ru, Rh, Ir and NiAl, derived from measurements (three are those of functionals that match molecular beams, one of them RPBE), the mean absolute error was 0.41 eV (46% of the mean size) in rev-vdW-DF2, 0.50 (55%) in r²SCAN+rVV10, 0.35 (39%) in optB88-vdW and 0.16 (18%) in RPBE. On average rev-vdW-DF2 put the 7 from the gas 0.56 eV (77%) too low, the 5 splittings on the surface 0.29 eV (31%) too low and the 3 recombinations 0.28 eV (22%) too high. In rev-vdW-DF2, 29 differences between them of over 0.2 eV (0.87 on average) were 58% off, and 86% had the right sign. So rev-vdW-DF2 missed our pass mark (0.2 eV and 25%, with differences under 50% off and 85% right in sign). RPBE met it. Trends between faces are barely tested. No measured case had a halogen, a precursor or a large ligand, or was on Mo or a silicide.", "In all 26 whole reactions that were checked against tabulated enthalpies (of metal halides, carbonyls and RuO₄), all four methods put the way from the gaseous precursor to the film too far uphill, by a mean 1.6 to 1.9 eV a molecule (47% to 57% of the mean size). Their spread doesn't show this error, and how it's shared among the steps is unknown.", "A random 162 steps were searched again on PET-MAD alone, about three times as hard and from another seed. In rev-vdW-DF2 its top was over 0.1 eV lower (about 14% of a typical barrier) in 24, and that much higher in 11. Only 10 of the lower ones were converged saddles that lead to the products, and those were at most 0.5 eV lower.", "As a test of the program alone, VASP made r²SCAN+rVV10 single points on the same structures for 1099 steps of smaller fragments without spin. Its barriers differed from our DFT code's by a mean 0.004 eV (0.6% of their mean size), and by at most 0.03."], "outcome": "The top is a saddle that was converged on DFT's forces, with a negative curvature along its mode. DFT relaxations from its two sides gave the structures before and after it. Those could stop at 0.05 eV/Å, so either may be a shelf and no true minimum.", "top_above_the_reactants_eV": {"rev-vdW-DF2": 1.85, "r²SCAN+rVV10": 1.95, "optB88-vdW": 1.89, "RPBE": 1.7, "range": "0.25 eV, 14% of their mean size (0.10 eV without RPBE)"}, "reaction_energy_eV": {"rev-vdW-DF2": -1.82, "r²SCAN+rVV10": -1.87, "optB88-vdW": -1.8, "RPBE": -2.3, "range": "0.50 eV, 26% of their mean size (0.07 eV without RPBE)", "signs": "agree"}, "rates": {"about": "By transition-state theory, at kT/h over the highest in free energy of the top and the two sides, with no tunnelling, diffusion or count of equivalent paths. Where two fragments meet, a constant is per site, and is to be multiplied by both coverages. The adsorbate's atoms vibrate harmonically on a rigid slab, with imaginary modes and those under 50 cm⁻¹ raised to that, which understates the entropy of what is loosely bound.", "°C": [200, 300, 400], "forward": {"rev-vdW-DF2_zero_point_change_to_the_top_eV": -0.07, "rev-vdW-DF2_prefactor_over_the_top_at_300_°C_per_s": "3.0e+13", "log10_rate_constant_per_s": {"rev-vdW-DF2": [-5.6, -2.2, 0.2], "r²SCAN+rVV10": [-6.6, -3.0, -0.5], "optB88-vdW": [-6.0, -2.5, -0.1], "RPBE": [-3.9, -0.8, 1.4], "range": [2.7, 2.2, 1.9], "range_without_RPBE": [1.0, 0.8, 0.7]}}, "backward": {"rev-vdW-DF2_zero_point_change_to_the_top_eV": -0.14, "rev-vdW-DF2_prefactor_over_the_top_at_300_°C_per_s": "5.9e+10", "log10_rate_constant_per_s": {"rev-vdW-DF2": [-26.9, -20.4, -15.7], "r²SCAN+rVV10": [-28.3, -21.5, -16.8], "optB88-vdW": [-27.1, -20.5, -15.9], "RPBE": [-30.3, -23.2, -18.2], "range": [3.4, 2.8, 2.5], "range_without_RPBE": [1.4, 1.1, 1.1]}}}, "in_rev-vdW-DF2": {"apart": {"Ta(N(CH3)2)5(NH)*": "Ta to 1 N and 2 Ta; C to 1 Ta; H to 1 Ta; N to 1 Ta (×2); N to 2 Ta", "H*": "H to 2 Ta", "Ta(N(CH3)2)4(NH)*": "Ta to 1 N and 2 Ta; N to 1 Ta (×2); N to 2 Ta", "HN(CH3)2*": "N to 1 Ta"}, "along_the_path": {"before": {"eV_against_the_top_on_the_structures_mesh": -1.08, "parting_Ta1–N33_Å": 2.46, "forming_N33–H49_Å": 2.32, "bonded": "Ta to 1 N and 2 Ta; C to 1 Ta; H to 1 Ta; N to 1 Ta (×2); N to 2 Ta; H to 3 Ta"}, "top": {"eV_against_the_top_on_the_structures_mesh": 0.0, "parting_Ta1–N33_Å": 3.12, "forming_N33–H49_Å": 1.38, "bonded": "Ta to 1 N and 1 Ta; C to 1 Ta; H to 1 Ta (×2); N to 1 Ta (×2); N to 2 Ta"}, "after": {"eV_against_the_top_on_the_structures_mesh": -2.45, "parting_Ta1–N33_Å": 6.27, "forming_N33–H49_Å": 1.02, "bonded": "Ta to 1 N and 2 Ta; N to 1 Ta (×2); H to 1 Ta (×2); C to 1 Ta; N to 2 Ta"}}, "at_the_top": {"bonds_to_the_slab_Å": {"Ta1–N(s)": [2.58], "Ta1–Ta(s)": [3.15], "C29–Ta(s)": [2.63], "H31–Ta(s)": [2.12], "N33–Ta(s)": [2.45], "N42–Ta(s)": [2.21], "N47–Ta(s)": [2.16, 2.26], "H49–Ta(s)": [2.07]}, "own_bonds_Å": {"Ta1–N6": 2.03, "C2–N6": 1.46, "N6–C7": 1.46, "Ta1–N15": 2.04, "C11–N15": 1.45, "N15–C16": 1.46, "Ta1–N24": 2.05, "C20–N24": 1.46, "N24–C25": 1.46, "C29–H31": 1.16, "C29–N33": 1.44, "N33–C34": 1.47, "Ta1–N42": 2.26, "C38–N42": 1.47, "N42–C43": 1.47, "Ta1–N47": 2.17}, "bader_charge_e": -1.11, "bader_charges_e": {"Ta1": 2.5, "C2": 0.32, "N6": -1.12, "C7": 0.33, "C11": 0.34, "N15": -1.09, "C16": 0.33, "C20": 0.34, "N24": -1.11, "C25": 0.32, "C29": 0.23, "N33": -1.02, "C34": 0.32, "C38": 0.3, "N42": -1.17, "C43": 0.29, "N47": -1.42}, "work_function_eV": {"clean": 4.27, "with_it": 3.33}, "d_band_centre_of_the_bonded_atoms_when_clean_eV": 0.9, "largest_move_of_a_slab_atom_Å": 0.21, "wavenumbers_cm-1": "1141i 41 50 68 80 99 105 116 127 128 144 155 161 168 176 191 212 218 226 238 240 251 263 265 267 272 278 280 293 307 312 316 322 323 336 345 351 362 368 381 393 402 410 449 480 494 507 513 516 522 539 550 656 790 868 895 915 932 935 955 1014 1016 1019 1023 1027 1041 1051 1057 1063 1069 1073 1097 1099 1103 1109 1117 1119 1126 1127 1129 1189 1198 1206 1214 1219 1283 1366 1370 1373 1377 1380 1390 1391 1397 1400 1401 1405 1407 1411 1416 1420 1424 1427 1431 1432 1437 1440 1444 1445 1449 1451 1460 1462 1463 1473 1539 2368 2806 2852 2858 2861 2873 2876 2879 2882 2889 2895 2899 2902 2908 2909 2920 2928 2931 2957 2976 2987 2997 3002 3002 3012 3048 3050 3055 3069 3099 3247", "structure_Å": "Ta1 0.00 0.00 2.40; C2 -1.72 2.67 2.66; H3 -1.92 2.50 1.59; H4 -1.38 3.71 2.78; H5 -2.68 2.59 3.21; N6 -0.76 1.72 3.19; C7 -0.36 2.18 4.52; H8 -1.25 2.31 5.17; H9 0.32 1.49 5.01; H10 0.13 3.17 4.46; C11 -1.61 -0.64 5.04; H12 -1.21 -0.53 6.07; H13 -2.37 -1.45 5.09; H14 -2.11 0.28 4.75; N15 -0.52 -0.96 4.12; C16 0.05 -2.25 4.51; H17 -0.71 -3.05 4.49; H18 0.87 -2.54 3.83; H19 0.46 -2.21 5.54; C20 2.24 -0.28 4.59; H21 3.05 0.47 4.73; H22 2.65 -1.25 4.94; H23 1.40 -0.01 5.23; N24 1.87 -0.34 3.18; C25 2.98 -0.96 2.47; H26 3.01 -2.06 2.66; H27 2.91 -0.82 1.40; H28 3.95 -0.57 2.84; C29 1.21 3.53 1.70; H30 0.18 3.53 1.29; H31 1.88 4.39 1.32; H32 1.14 3.75 2.77; N33 1.88 2.28 1.41; C34 3.06 2.20 2.28; H35 3.70 3.10 2.18; H36 3.68 1.33 2.01; H37 2.75 2.08 3.32; C38 -2.10 -2.34 2.12; H39 -1.21 -2.95 1.93; H40 -2.32 -2.37 3.20; H41 -2.94 -2.81 1.58; N42 -1.92 -0.95 1.68; C43 -3.16 -0.24 2.02; H44 -3.14 0.80 1.69; H45 -4.03 -0.75 1.56; H46 -3.35 -0.28 3.11; N47 0.59 -1.28 0.75; H48 0.69 -2.21 1.19; H49 2.64 2.54 0.29; Ta(s) -1.18 -0.81 -0.40; N(s) -0.55 1.08 0.13; Ta(s) 0.99 4.87 -0.55; Ta(s) 1.27 1.43 -0.81; Ta(s) 1.66 -1.76 -1.17"}}, "notes": ["Whatever has over nine atoms other than H is in a wider cell than the rest. Each energy is taken against its own cell's clean slab."], "run_times": ["a search for a fragment's poses with the learned potential PET-MAD (216 atoms): 4,173 s on 16 vCPUs (AMD EPYC).", "a search for a step's saddles with the learned potential PET-MAD (217 atoms): 4,845 s on 16 vCPUs (AMD EPYC).", "rev-vdW-DF2 search for a saddle and its ends in our DFT code, with the learned potential PET-MAD choosing the steps (217 atoms): 12,732 s on 16 vCPUs (AMD EPYC).", "rev-vdW-DF2 relaxation of a slab in our DFT code (168 atoms): 202 s on 16 vCPUs (Intel Xeon).", "a run of our DFT code that needed more memory, 2 runs (168 to 217 atoms): 315 to 372 s each on 16 vCPUs (Intel Xeon).", "rev-vdW-DF2 single point on a slab in our DFT code, with a search for lower electronic states, 2 runs (168 to 217 atoms): 668 to 1,589 s each on 32 vCPUs (Intel Xeon).", "r²SCAN+rVV10 single point on a slab in our DFT code, with a search for lower electronic states, 2 runs (168 to 217 atoms): 674 to 951 s each on 16 vCPUs (AMD EPYC, Intel Xeon).", "optB88-vdW single point on a slab in our DFT code, with a search for lower electronic states, 2 runs (168 to 217 atoms): 178 to 263 s each on 16 vCPUs (AMD EPYC).", "RPBE single point on a slab in our DFT code, with a search for lower electronic states, 2 runs (168 to 217 atoms): 182 to 332 s each on 16 vCPUs (AMD EPYC, Intel Xeon).", "rev-vdW-DF2 single point on a slab in our DFT code, with a search for lower electronic states (168 atoms): 150 s on 16 vCPUs (AMD EPYC).", "searches for saddles and their ends with a learned potential, and not DFT (217 atoms): 41 s on one shared H100.", "rev-vdW-DF2 force constants of an adsorbate by finite differences in our DFT code, 9 runs (217 atoms): 2,852 to 6,430 s each on 16 vCPUs (AMD EPYC, Intel Xeon)."]}